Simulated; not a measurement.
{"formula": "Pd7P3", "space_group": "R-3", "property": "surface energy and work function", "of": {"face": "(3 2 -5 1)", "terminations": ["Pd (out of Pd2P2), with 2 Pd (out of 3 Pd) at 0.32 Å, half a plane of Pd at 0.45 Å, Pd (out of 3 Pd) at 0.61 Å, P at 0.74 Å, PdP2 (out of Pd2P2) at 1.01 Å and Pd2P2 at 2.18 Å beneath it as cut", "Pd (out of Pd2P2), with 2 Pd (out of 3 Pd) at 0.32 Å, half a plane of Pd at 0.45 Å, Pd (out of 3 Pd) at 0.61 Å, P at 0.74 Å, PdP2 (out of Pd2P2) at 1.01 Å and Pd2P2 at 2.18 Å beneath it as cut"]}, "method": {"name": "r²SCAN on a slab", "program": "dft"}, "notes": ["The cut isn't flat, but goes round some atoms.", "The cut breaks 29.0 Pd–Pd (2.76 to 3.09 Å) and 15.3 Pd–P (2.34 to 2.75 Å) bonds per nm², for the two new faces together.", "The slab's two sides end in the same planes, but their atoms may lie differently, so its energy and stress are their means, and any pair of numbers has one for each.", "The slab is bare and stoichiometric. A learned potential (PET-OMat) chose its cut and starting positions, from which r²SCAN relaxed it."], "caution": "Some of these results are doubtful; see the notes after them.", "structure": {"cell": {"a": 11.984, "c": 7.126}, "sites": [["Pd", "6c", 0, 0, 0.1989], ["Pd", "18f", 0.0307, 0.2364, 0.3818], ["Pd", "18f", 0.072, 0.5736, 0.6516], ["P", "18f", 0.0089, 0.1931, 0.7177]], "relaxed_in": "r²SCAN", "starting_structure": "a calculated one from the Materials Project", "slab": {"atoms": 100, "thickness_A": 11.3, "surface_cell": {"a": 7.32, "b": 18.01, "gamma": 83.2}}}, "values": {"mean_surface_energy_J_per_m2": null, "work_function_eV": null}, "ground_state": {"method": "r²SCAN", "program": "dft", "energy_above_hull_meV_per_atom": 5, "magnetic_order": "none"}, "notes_on_the_results": {"notes": ["More than 3.5 Å below the face, neighbouring atoms move 0.6 Å against each other as the slab relaxes, so it may no longer be a piece of this crystal. So its figures are unreliable, and none is given as a value.", "The remaining notes are on the crystal's structure and ground state.", "The crystal's relaxation began in space group R3 with 20 atoms in the primitive cell, and ended within 0.03 Å of the higher symmetry of space group R-3."], "on_the_method": {"known_error": "None applies, since it gives no value."}}, "run_times": {"this_property": ["The learned potential PET-OMat, first guess at the structure, which DFT may not use (20 atoms): 8 s on 4 vCPUs (AMD EPYC).", "The learned potential PET-OMat, screening and relaxations of candidate slabs, 5 runs: from 93 s (at most 112 atoms, 1 face) to 5.4 min (at most 112 atoms, 14 faces) on 16 vCPUs (AMD EPYC), summing to 13 min.", "r²SCAN relaxation in a fixed cell, 6 runs (cell with vacuum): from 1.9 min (40 atoms, 30 k-points, 5 steps) to 9.3 min (100 atoms, 10 k-points, 9 steps) on 16 vCPUs (Intel Xeon), summing to 26 min.", "r²SCAN single point, 9 runs: from 78 s (40 atoms, 64 k-points, cell with vacuum) to 8.2 min (100 atoms, 24 k-points, cell with vacuum) on 16 vCPUs, summing to 33 min.", "Together these used 19 vCPU-hours.", "These runs were for 6 cuts of its faces together."]}}